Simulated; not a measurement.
{"formula": "C18H14Cl2N2Zn", "space_group": "P-1", "property": "effective masses", "method": {"name": "r²SCAN+rVV10 without spin–orbit coupling or phonons, as the bare bands' conductivity masses, averaged over each edge's carriers at 300 K", "program": "The DFT code and BoltzTraP2 26.3.1"}, "notes": ["A carrier's mass is the harmonic mean over directions.", "The distance to the next band is the least at one k-point, among the states within 0.1 eV of the edge.", "A density-of-states mass gives the effective density of states at 300 K, and can lie under the conductivity mass where a band isn't parabolic.", "Values are capped at 50 mₑ. A heavier mass is only rough, and the interpolation's noise can make it far too light.", "Coordinates of k are in the reciprocal axes of the conventional cell.", "The remaining notes are on the crystal's structure and ground state.", "In a crystal of molecules, the gap in r²SCAN+rVV10 was typically 35 to 45% narrower than by G₀W₀ in our tests."], "values": {"electron_mass_mₑ": 11, "electron_masses_by_direction_mₑ": {"at 17° from [1−11]": 6.4, "at 19° from [10−1]": 18, "at 19° from b": 19}, "electron_density_of_states_mass_mₑ": 7.3, "effective_density_of_conduction_states_at_300_K_per_cm3": 4.9e+20, "conduction_bottom_at": "zone-boundary point k = (0.5, 0, 0)", "distance_to_the_next_conduction_band_eV": 0.0, "hole_mass_mₑ": 10, "hole_masses_by_direction_mₑ": {"at 13° from a": 4.4, "at 10° from [01−1]": 17, "at 12° from [1−1−1]": "over 50"}, "hole_density_of_states_mass_mₑ": 8.7, "effective_density_of_valence_states_at_300_K_per_cm3": 6.4e+20, "valence_top_at": "zone-boundary point k = (0, 0, 0.5)", "distance_to_the_next_valence_band_eV": 0.0}, "structure": {"cell": {"a": 8.508, "b": 9.359, "c": 10.799, "alpha": 79.79, "beta": 72.51, "gamma": 73.14}, "sites": [["N", "2i", 0.0002, 0.0502, 0.2405], ["N", "2i", 0.094, 0.6723, 0.5684], ["H", "2i", 0.0302, 0.2211, 0.5709], ["H", "2i", 0.0966, 0.6647, 0.9979], ["H", "2i", 0.1307, 0.5907, 0.2682], ["H", "2i", 0.1776, 0.6281, 0.7905], ["H", "2i", 0.1901, 0.2134, 0.8784], ["H", "2i", 0.2417, 0.8614, 0.6515], ["H", "2i", 0.3324, 0.0114, 0.1474], ["H", "2i", 0.3758, 1.0231, 0.7218], ["H", "2i", 0.3442, 0.3671, 0.3308], ["H", "2i", 0.409, 0.6491, 0.9247], ["H", "2i", 0.3989, 0.4164, 0.8541], ["H", "2i", 0.4396, 0.7836, 0.2936], ["H", "2i", 0.5227, 0.8218, -0.001], ["H", "2i", 0.4986, 0.2281, 0.4958], ["Zn", "2i", 0.0917, 0.1967, 0.2994], ["C", "2i", 0.0385, 0.8484, 0.1121], ["C", "2i", 0.0691, 0.6832, 0.4511], ["C", "2i", 0.1054, 0.9468, 0.1565], ["C", "2i", 0.1503, 0.7409, 0.0277], ["C", "2i", 0.1382, 0.1397, 0.8438], ["C", "2i", 0.1646, 0.9434, 0.7193], ["C", "2i", 0.1583, 0.577, 0.3617], ["C", "2i", 0.216, 0.5531, 0.6037], ["C", "2i", 0.2397, 0.0361, 0.759], ["C", "2i", 0.2504, 0.5425, 0.7251], ["C", "2i", 0.2814, 0.9366, 0.1136], ["C", "2i", 0.2764, 0.4537, 0.3962], ["C", "2i", 0.3218, 0.732, 0.9886], ["C", "2i", 0.3094, 0.4391, 0.5186], ["C", "2i", 0.3736, 0.4239, 0.7602], ["C", "2i", 0.3869, 0.8311, 0.0313], ["C", "2i", 0.4323, 0.3169, 0.5591], ["C", "2i", 0.4647, 0.31, 0.6772], ["Cl", "2i", 0.1836, 0.3461, 0.1214], ["Cl", "2i", 0.2898, 0.0657, 0.4026]], "relaxed_in": "r²SCAN+rVV10", "starting_structure": "a measured one from the Crystallography Open Database"}, "ground_state": {"method": "r²SCAN+rVV10", "program": "dft", "energy_above_hull_meV_per_atom": 175, "magnetic_order": "none"}, "notes_on_the_results": {"notes": ["Holes, whose edge lies at the zone-boundary point k = (0, 0, 0.5): 4.40 mₑ at 13° from a, 16.8 at 10° from [01−1] and 160 at 12° from [1−1−1], with a harmonic mean of 10.2. Their density-of-states mass, with all bands and valleys, is 8.69 mₑ. At the edge's own wavevector, the next band lies 0.14 eV lower. Among the states within 0.1 eV of the edge, that vertical distance falls to zero.", "The remaining notes are on the crystal's structure and ground state.", "Its volume ends 7% smaller than in the measured structure from which it began. The calculation leaves out thermal and zero-point expansion."], "on_the_method": {"known_error": "We have no test on crystals of molecules or on bands as narrow as its electrons' and holes', whose masses depend strongly on the functional, and whose real carriers often hop as small polarons."}}, "run_times": {"this_property": ["r²SCAN+rVV10 single point with band energies, 6 runs (74 atoms, 18 k-points): from 7 s (bands at 1 k-point) to 2.1 min (bands at 278 k-points) on 16 vCPUs, summing to 5.8 min.", "BoltzTraP2, band interpolation and Boltzmann transport (74 atoms, 10 bands, 290 irreducible k-points): 6 s on 4 vCPUs (AMD EPYC).", "Together these used 93 vCPU-minutes."]}}